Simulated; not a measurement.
{"material": "β-Al₀.₇₅Ga₁.₂₅O₃/β-Ga₂O₃ on β-AlGaO₃(010)", "family": "junctions of β-Ga₂O₃'s alloys", "design": {"substrate": "beta-AlGaO3", "face": "010", "first": "beta-Al0.75Ga1.25O3", "second": "beta-Ga2O3"}, "junction": "β-Al₀.₇₅Ga₁.₂₅O₃/β-Ga₂O₃ on β-AlGaO₃(010)", "structure": "β-gallia", "substrate": "β-AlGaO₃", "face": "(010)", "method": {"program": "dft", "version": "0.2.0 for most permittivities and relaxations of superlattices", "settings": "PAW at 520 eV. Each layer is relaxed in r²SCAN as a strained bulk crystal. Its band edges are those of a dielectric-dependent hybrid, which is PBE0 with its share of exact exchange set once to the inverse of the layer's electronic permittivity in r²SCAN. r²SCAN adds the shifts from a finer k-mesh and from spin–orbit coupling. The potentials at the atoms of an r²SCAN superlattice line up the two layers, whose middles are held while the interfaces relax, and the barriers are the mean of its two interfaces'."}, "check_against_measurements": {"summary": "The barrier for electrons was compared with 10 measured junctions of β-(Al,Ga)₂O₃ on β-Ga₂O₃ (Bhuiyan et al., 2020, 2021 and 2023; Wakabayashi et al., 2018), each a valence offset from photoemission plus measured gaps, with up to 52% Al, which was rounded to eighths. Its mean error was 0.07 eV in a value and 0.12 eV in a change between two junctions, but nine of the ten come from one laboratory and are uncertain by 0.15 to 0.2 eV, and four are on (100), which isn't offered here since its calculated value depends by up to 0.2 eV on where the alloy's cell is cut. The barrier for holes, on which the type of alignment rests, failed its check, and the face's effect, alloys with In or more Al, other substrates and the gaps are unchecked.", "properties": {"barrier for electrons": {"bar": "met", "least_change_taken_as_resolved": "0.2 eV"}}, "failed": {"barrier for holes": "an error in a change of 0.133 eV, against a bar of 0.06 and 0.125 for predicting no change"}}, "warnings": "An alloy is one small ordered cell, the interfaces are undoped, and the atoms don't vibrate. Whether a layer could be grown, or would relax its strain, separate or take another structure, is untested.", "definitions": "The barrier for electrons is the second layer's conduction edge less the first's, and that for holes is the first's valence edge less the second's. Of the four methods, the last is the result, and the only one that the check against measurements speaks of. The substrate only sets the lattice in the plane. Strain is positive under tension, against a lattice that in an alloy is interpolated linearly between calculated ones.", "barriers_from_the_first_layer_into_the_second_eV": {"r²SCAN": {"electrons": -0.754, "holes": 0.195}, "HSE06": {"electrons": -0.722, "holes": 0.177}, "dielectric-dependent hybrid": {"electrons": -0.82, "holes": 0.01}, "that hybrid with spin–orbit coupling": {"electrons": -0.82, "holes": 0.01}}, "calculated_alignment": "between straddling and staggered, as one barrier is under 0.1 eV", "layers": [{"material": "β-Al₀.₇₅Ga₁.₂₅O₃", "is_an_ordered_model_of_an_alloy": true, "strains_along_the_cell_vectors_in_the_plane_percent": [-0.42, -0.46], "principal_strains_in_the_plane_percent": [-0.48, -0.41], "strain_along_the_growth_percent": -0.34, "mean_bonds_A": {"Al–O": 1.929, "Ga–O": 1.981, "Ga–O in tetrahedra": 1.838}, "electronic_permittivity_r2scan": 3.44, "share_of_exact_exchange": 0.291, "orbitals_of_the_edges_r2scan": {"valence": {"O 2p": 0.985, "Ga 3d": 0.005}, "conduction": {"O 2s": 0.311, "O 2p": 0.053, "Al 3s": 0.129, "Ga 4s": 0.496, "Ga 4p": 0.01}}, "gap_eV": {"r²SCAN": 3.748, "HSE06": 4.885, "dielectric-dependent hybrid": 6.044, "that hybrid with spin–orbit coupling": 6.045}, "structure_before_relaxing_A": {"symbols": ["O", "O", "O", "O", "O", "O", "O", "O", "O", "O", "O", "O", "Al", "Al", "Al", "Ga", "Ga", "Ga", "Ga", "Ga"], "cell": [[5.714, 0.0, 0.0], [-2.896094, 11.677226, 0.0], [0.0, 0.0, 2.998977]], "positions": [[0.150684, 1.926742, 0.0], [2.715958, 2.02016, 0.0], [0.032035, 5.791904, 0.0], [2.78587, 5.885322, 0.0], [0.101948, 9.657066, 0.0], [2.667221, 9.750483, 0.0], [4.233918, 0.046709, 1.499488], [1.549995, 3.818453, 1.499488], [4.115268, 3.911871, 1.499488], [-1.297363, 7.765355, 1.499488], [1.267911, 7.858773, 1.499488], [-1.416012, 11.630517, 1.499488], [2.935132, 3.970257, 0.0], [-0.117226, 7.706969, 0.0], [1.330821, 1.868356, 1.499488], [1.487085, 9.80887, 1.499488], [4.281982, 1.05095, 0.0], [-1.464076, 10.626275, 0.0], [-0.016029, 4.787663, 1.499488], [2.833934, 6.889563, 1.499488]]}, "structure_after_relaxing_A": {"symbols": ["O", "O", "O", "O", "O", "O", "O", "O", "O", "O", "O", "O", "Al", "Al", "Al", "Ga", "Ga", "Ga", "Ga", "Ga"], "cell": [[5.714, 0.0, 0.0], [-2.896094, 11.677226, 0.0], [0.0, 0.0, 2.980705]], "positions": [[0.205005, 1.951329, 0.0], [2.696097, 2.063401, 0.0], [0.014551, 5.828575, 0.0], [2.787297, 5.806799, 0.0], [0.078972, 9.606777, 0.0], [2.691846, 9.730443, 0.0], [4.241071, 0.052978, 1.490353], [1.565431, 3.800425, 1.490353], [4.069532, 3.901304, 1.490353], [-1.265554, 7.725155, 1.490353], [1.230886, 7.820729, 1.490353], [-1.414117, 11.720688, 1.490353], [2.908238, 3.9691, 0.0], [-0.115206, 7.678996, 0.0], [1.359752, 1.896518, 1.490353], [1.475144, 9.807301, 1.490353], [4.298675, 1.114489, 0.0], [-1.451098, 10.657827, 0.0], [-0.032273, 4.767763, 1.490353], [2.834809, 6.871658, 1.490353]]}}, {"material": "β-Ga₂O₃", "is_an_ordered_model_of_an_alloy": false, "strains_along_the_cell_vectors_in_the_plane_percent": [-1.64, -1.82], "principal_strains_in_the_plane_percent": [-1.89, -1.61], "strain_along_the_growth_percent": 1.13, "mean_bonds_A": {"Ga–O": 1.986, "Ga–O in tetrahedra": 1.833}, "electronic_permittivity_r2scan": 3.74, "share_of_exact_exchange": 0.267, "orbitals_of_the_edges_r2scan": {"valence": {"O 2p": 0.985, "Ga 3d": 0.013}, "conduction": {"O 2s": 0.325, "O 2p": 0.012, "Ga 4s": 0.657, "Ga 4p": 0.005}}, "gap_eV": {"r²SCAN": 3.189, "HSE06": 4.34, "dielectric-dependent hybrid": 5.233, "that hybrid with spin–orbit coupling": 5.234}, "structure_before_relaxing_A": {"symbols": ["O", "O", "O", "O", "O", "O", "O", "O", "O", "O", "O", "O", "Ga", "Ga", "Ga", "Ga", "Ga", "Ga", "Ga", "Ga"], "cell": [[5.714, 0.0, 0.0], [-2.896094, 11.677226, 0.0], [0.0, 0.0, 3.071416]], "positions": [[0.150684, 1.926742, 0.0], [2.715958, 2.02016, 0.0], [0.032035, 5.791904, 0.0], [2.78587, 5.885322, 0.0], [0.101948, 9.657066, 0.0], [2.667221, 9.750483, 0.0], [4.233918, 0.046709, 1.535708], [1.549995, 3.818453, 1.535708], [4.115268, 3.911871, 1.535708], [-1.297363, 7.765355, 1.535708], [1.267911, 7.858773, 1.535708], [-1.416012, 11.630517, 1.535708], [2.935132, 3.970257, 0.0], [-0.117226, 7.706969, 0.0], [1.330821, 1.868356, 1.535708], [1.487085, 9.80887, 1.535708], [4.281982, 1.05095, 0.0], [-1.464076, 10.626275, 0.0], [-0.016029, 4.787663, 1.535708], [2.833934, 6.889563, 1.535708]]}, "structure_after_relaxing_A": {"symbols": ["O", "O", "O", "O", "O", "O", "O", "O", "O", "O", "O", "O", "Ga", "Ga", "Ga", "Ga", "Ga", "Ga", "Ga", "Ga"], "cell": [[5.714, 0.0, 0.0], [-2.896094, 11.677226, 0.0], [0.0, 0.0, 3.073483]], "positions": [[0.141374, 1.946877, -0.0], [2.70448, 2.01182, -0.0], [0.015856, 5.795228, -0.0], [2.802049, 5.881997, -0.0], [0.113426, 9.665405, -0.0], [2.676532, 9.730349, -0.0], [4.250096, 0.043385, 1.536741], [1.561473, 3.826792, 1.536741], [4.124579, 3.891736, 1.536741], [-1.306673, 7.78549, 1.536741], [1.256432, 7.850433, 1.536741], [-1.432191, 11.633841, 1.536741], [2.944127, 3.973445, -0.0], [-0.126221, 7.703781, -0.0], [1.321826, 1.865168, 1.536741], [1.49608, 9.812058, 1.536741], [4.277087, 1.045911, -0.0], [-1.459182, 10.631315, 0.0], [-0.011134, 4.792702, 1.536741], [2.82904, 6.884524, 1.536741]]}}], "superlattice": {"thicknesses_A": {"β-Al₀.₇₅Ga₁.₂₅O₃": 10.4, "β-Ga₂O₃": 10.8}, "atoms_held": [2, 5, 9, 12, 16, 19, 22, 25, 29, 32, 36, 39, 44, 47, 50, 53, 58, 61, 64, 67, 71, 74, 78, 81, 85, 88, 93, 96, 100, 103, 107, 110, 113, 116, 121, 124, 127, 130, 135, 138], "structure_before_relaxing_A": {"symbols": ["O", "O", "O", "O", "O", "O", "O", "O", "O", "O", "O", "O", "O", "O", "O", "O", "O", "O", "O", "O", "O", "O", "O", "O", "O", "O", "O", "O", "O", "O", "O", "O", "O", "O", "O", "O", "O", "O", "O", "O", "O", "O", "Al", "Al", "Al", "Al", "Al", "Al", "Al", "Al", "Al", "Al", "Ga", "Ga", "Ga", "Ga", "Ga", "Ga", "Ga", "Ga", "Ga", "Ga", "Ga", "Ga", "Ga", "Ga", "Ga", "Ga", "Ga", "Ga", "O", "O", "O", "O", "O", "O", "O", "O", "O", "O", "O", "O", "O", "O", "O", "O", "O", "O", "O", "O", "O", "O", "O", "O", "O", "O", "O", "O", "O", "O", "O", "O", "O", "O", "O", "O", "O", "O", "O", "O", "O", "O", "Ga", "Ga", "Ga", "Ga", "Ga", "Ga", "Ga", "Ga", "Ga", "Ga", "Ga", "Ga", "Ga", "Ga", "Ga", "Ga", "Ga", "Ga", "Ga", "Ga", "Ga", "Ga", "Ga", "Ga", "Ga", "Ga", "Ga", "Ga"], "cell": [[5.714, 0.0, 0.0], [-2.896094, 11.677226, 0.0], [0.0, 0.0, 21.189658]], "positions": [[0.205005, 1.951329, -0.0], [0.205005, 1.951329, 2.980705], [0.205005, 1.951329, 5.96141], [0.205005, 1.951329, 8.942115], [2.696097, 2.063401, 2.980705], [2.696097, 2.063401, 5.96141], [2.696097, 2.063401, 8.942115], [0.014551, 5.828575, -0.0], [0.014551, 5.828575, 2.980705], [0.014551, 5.828575, 5.96141], [0.014551, 5.828575, 8.942115], [2.787297, 5.806799, 2.980705], [2.787297, 5.806799, 5.96141], [2.787297, 5.806799, 8.942115], [0.078972, 9.606777, -0.0], [0.078972, 9.606777, 2.980705], [0.078972, 9.606777, 5.96141], [0.078972, 9.606777, 8.942115], [2.691846, 9.730443, 2.980705], [2.691846, 9.730443, 5.96141], [2.691846, 9.730443, 8.942115], [4.241071, 0.052978, 1.490353], [4.241071, 0.052978, 4.471058], [4.241071, 0.052978, 7.451763], [1.565431, 3.800425, 1.490353], [1.565431, 3.800425, 4.471058], [1.565431, 3.800425, 7.451763], [1.565431, 3.800425, 10.432468], [4.069532, 3.901304, 1.490353], [4.069532, 3.901304, 4.471058], [4.069532, 3.901304, 7.451763], [-1.265554, 7.725155, 1.490353], [-1.265554, 7.725155, 4.471058], [-1.265554, 7.725155, 7.451763], [-1.265554, 7.725155, 10.432468], [1.230886, 7.820729, 1.490353], [1.230886, 7.820729, 4.471058], [1.230886, 7.820729, 7.451763], [1.481977, 0.043462, 1.490353], [1.481977, 0.043462, 4.471058], [1.481977, 0.043462, 7.451763], [1.481977, 0.043462, 10.432468], [2.908238, 3.9691, -0.0], [2.908238, 3.9691, 2.980705], [2.908238, 3.9691, 5.96141], [2.908238, 3.9691, 8.942115], [-0.115206, 7.678996, 2.980705], [-0.115206, 7.678996, 5.96141], [-0.115206, 7.678996, 8.942115], [1.359752, 1.896518, 1.490353], [1.359752, 1.896518, 4.471058], [1.359752, 1.896518, 7.451763], [1.475144, 9.807301, 1.490353], [1.475144, 9.807301, 4.471058], [1.475144, 9.807301, 7.451763], [1.475144, 9.807301, 10.432468], [4.298675, 1.114489, -0.0], [4.298675, 1.114489, 2.980705], [4.298675, 1.114489, 5.96141], [4.298675, 1.114489, 8.942115], [-1.451098, 10.657827, 2.980705], [-1.451098, 10.657827, 5.96141], [-1.451098, 10.657827, 8.942115], [-0.032273, 4.767763, 1.490353], [-0.032273, 4.767763, 4.471058], [-0.032273, 4.767763, 7.451763], [2.834809, 6.871658, 1.490353], [2.834809, 6.871658, 4.471058], [2.834809, 6.871658, 7.451763], [2.834809, 6.871658, 10.432468], [0.141374, 1.946877, 11.969209], [0.141374, 1.946877, 15.042692], [0.141374, 1.946877, 18.116175], [2.70448, 2.01182, 11.969209], [2.70448, 2.01182, 15.042692], [2.70448, 2.01182, 18.116175], [2.70448, 2.01182, 0.0], [0.015856, 5.795228, 11.969209], [0.015856, 5.795228, 15.042692], [0.015856, 5.795228, 18.116175], [2.802049, 5.881997, 11.969209], [2.802049, 5.881997, 15.042692], [2.802049, 5.881997, 18.116175], [2.802049, 5.881997, 0.0], [0.113426, 9.665405, 11.969209], [0.113426, 9.665405, 15.042692], [0.113426, 9.665405, 18.116175], [2.676532, 9.730349, 11.969209], [2.676532, 9.730349, 15.042692], [2.676532, 9.730349, 18.116175], [2.676532, 9.730349, 0.0], [4.250096, 0.043385, 10.432467], [4.250096, 0.043385, 13.50595], [4.250096, 0.043385, 16.579433], [4.250096, 0.043385, 19.652916], [1.561473, 3.826792, 13.50595], [1.561473, 3.826792, 16.579433], [1.561473, 3.826792, 19.652916], [4.124579, 3.891736, 10.432467], [4.124579, 3.891736, 13.50595], [4.124579, 3.891736, 16.579433], [4.124579, 3.891736, 19.652916], [-1.306673, 7.78549, 13.50595], [-1.306673, 7.78549, 16.579433], [-1.306673, 7.78549, 19.652916], [1.256432, 7.850433, 10.432467], [1.256432, 7.850433, 13.50595], [1.256432, 7.850433, 16.579433], [1.256432, 7.850433, 19.652916], [-1.432191, 11.633841, 13.50595], [-1.432191, 11.633841, 16.579433], [-1.432191, 11.633841, 19.652916], [2.944127, 3.973445, 11.969209], [2.944127, 3.973445, 15.042692], [2.944127, 3.973445, 18.116175], [-0.126221, 7.703781, 11.969209], [-0.126221, 7.703781, 15.042692], [-0.126221, 7.703781, 18.116175], [-0.126221, 7.703781, 0.0], [1.321826, 1.865168, 10.432467], [1.321826, 1.865168, 13.50595], [1.321826, 1.865168, 16.579433], [1.321826, 1.865168, 19.652916], [1.49608, 9.812058, 13.50595], [1.49608, 9.812058, 16.579433], [1.49608, 9.812058, 19.652916], [4.277087, 1.045911, 11.969209], [4.277087, 1.045911, 15.042692], [4.277087, 1.045911, 18.116175], [-1.459182, 10.631315, 11.969209], [-1.459182, 10.631315, 15.042692], [-1.459182, 10.631315, 18.116175], [-1.459182, 10.631315, 0.0], [-0.011134, 4.792702, 10.432467], [-0.011134, 4.792702, 13.50595], [-0.011134, 4.792702, 16.579433], [-0.011134, 4.792702, 19.652916], [2.82904, 6.884524, 13.50595], [2.82904, 6.884524, 16.579433], [2.82904, 6.884524, 19.652916]]}, "structure_after_relaxing_A": {"symbols": ["O", "O", "O", "O", "O", "O", "O", "O", "O", "O", "O", "O", "O", "O", "O", "O", "O", "O", "O", "O", "O", "O", "O", "O", "O", "O", "O", "O", "O", "O", "O", "O", "O", "O", "O", "O", "O", "O", "O", "O", "O", "O", "Al", "Al", "Al", "Al", "Al", "Al", "Al", "Al", "Al", "Al", "Ga", "Ga", "Ga", "Ga", "Ga", "Ga", "Ga", "Ga", "Ga", "Ga", "Ga", "Ga", "Ga", "Ga", "Ga", "Ga", "Ga", "Ga", "O", "O", "O", "O", "O", "O", "O", "O", "O", "O", "O", "O", "O", "O", "O", "O", "O", "O", "O", "O", "O", "O", "O", "O", "O", "O", "O", "O", "O", "O", "O", "O", "O", "O", "O", "O", "O", "O", "O", "O", "O", "O", "Ga", "Ga", "Ga", "Ga", "Ga", "Ga", "Ga", "Ga", "Ga", "Ga", "Ga", "Ga", "Ga", "Ga", "Ga", "Ga", "Ga", "Ga", "Ga", "Ga", "Ga", "Ga", "Ga", "Ga", "Ga", "Ga", "Ga", "Ga"], "cell": [[5.714, 0.0, 0.0], [-2.896094, 11.677226, 0.0], [0.0, 0.0, 21.189658]], "positions": [[0.175598, 1.947182, 0.037084], [0.20634, 1.947686, 2.981587], [0.205005, 1.951329, 5.96141], [0.172729, 1.948815, 8.886998], [2.697823, 2.059798, 2.981359], [2.696097, 2.063401, 5.96141], [2.706901, 2.063344, 8.895527], [0.015891, 5.789643, -0.026561], [0.012067, 5.825857, 2.974552], [0.014551, 5.828575, 5.96141], [0.017755, 5.842043, 8.946383], [2.77985, 5.800273, 2.983413], [2.787297, 5.806799, 5.96141], [2.791368, 5.810968, 8.948599], [0.102341, 9.660619, -0.024715], [0.081707, 9.611972, 2.982632], [0.078972, 9.606777, 5.96141], [0.086338, 9.608764, 8.944484], [2.691502, 9.744805, 2.979709], [2.691846, 9.730443, 5.96141], [2.681751, 9.730613, 8.951242], [4.240683, 0.04765, 1.481213], [4.241071, 0.052978, 4.471058], [4.234643, 0.04275, 7.446619], [1.565199, 3.800977, 1.488009], [1.565431, 3.800425, 4.471058], [1.56561, 3.805975, 7.445216], [1.570773, 3.836708, 10.402014], [4.059428, 3.915424, 1.49128], [4.069532, 3.901304, 4.471058], [4.070106, 3.915726, 7.442029], [-1.298425, 7.744104, 1.540816], [-1.265554, 7.725155, 4.471058], [-1.265737, 7.730162, 7.447664], [-1.28576, 7.753135, 10.394741], [1.244744, 7.83148, 1.531349], [1.230886, 7.820729, 4.471058], [1.232199, 7.819347, 7.446254], [1.479749, 0.036997, 1.474733], [1.481977, 0.043462, 4.471058], [1.479934, 0.03365, 7.459994], [1.471475, -0.028711, 10.468681], [2.907157, 3.969465, -0.000931], [2.907434, 3.966436, 2.985051], [2.908238, 3.9691, 5.96141], [2.909411, 3.970698, 8.923775], [-0.110214, 7.681762, 2.995465], [-0.115206, 7.678996, 5.96141], [-0.106428, 7.688935, 8.928306], [1.36434, 1.891251, 1.496112], [1.359752, 1.896518, 4.471058], [1.363695, 1.891462, 7.437298], [1.485274, 9.810055, 1.481503], [1.475144, 9.807301, 4.471058], [1.475342, 9.805732, 7.451732], [1.482786, 9.807327, 10.458133], [4.282914, 1.091714, -0.022125], [4.301109, 1.107482, 2.974322], [4.298675, 1.114489, 5.96141], [4.282872, 1.091478, 8.944347], [-1.446639, 10.659761, 2.975958], [-1.451098, 10.657827, 5.96141], [-1.453254, 10.634748, 8.944258], [-0.03463, 4.756613, 1.487156], [-0.032273, 4.767763, 4.471058], [-0.029942, 4.772931, 7.455795], [2.824265, 6.855552, 1.489231], [2.834809, 6.871658, 4.471058], [2.837638, 6.87097, 7.452451], [2.830915, 6.878672, 10.436772], [0.136413, 1.968655, 11.974693], [0.141374, 1.946877, 15.042692], [0.1385, 1.969046, 18.121008], [2.704412, 2.02361, 11.973139], [2.70448, 2.01182, 15.042692], [2.703893, 2.019535, 18.118803], [2.706711, 2.062781, 0.028914], [0.010285, 5.782917, 11.977638], [0.015856, 5.795228, 15.042692], [0.005941, 5.779954, 18.121532], [2.804317, 5.88314, 11.9776], [2.802049, 5.881997, 15.042692], [2.79613, 5.870544, 18.107412], [2.793766, 5.819764, -0.027763], [0.108041, 9.654632, 11.97394], [0.113426, 9.665405, 15.042692], [0.112799, 9.663271, 18.114894], [2.676551, 9.715901, 11.981125], [2.676532, 9.730349, 15.042692], [2.676363, 9.735663, 18.11077], [2.687499, 9.729342, -0.03001], [4.24923, 0.051135, 10.455758], [4.248986, 0.039257, 13.510303], [4.250096, 0.043385, 16.579433], [4.254043, 0.059311, 19.647943], [1.56572, 3.829235, 13.508312], [1.561473, 3.826792, 16.579433], [1.571014, 3.831119, 19.700047], [4.100439, 3.893205, 10.388308], [4.125075, 3.887041, 13.504768], [4.124579, 3.891736, 16.579433], [4.088278, 3.888746, 19.710466], [-1.307545, 7.786617, 13.503196], [-1.306673, 7.78549, 16.579433], [-1.321144, 7.772437, 19.645849], [1.242723, 7.833179, 10.404456], [1.251842, 7.846062, 13.505255], [1.256432, 7.850433, 16.579433], [1.254612, 7.84556, 19.645603], [-1.433516, 11.639642, 13.511961], [-1.432191, 11.633841, 16.579433], [-1.424861, 11.65313, 19.633136], [2.953357, 3.979331, 11.958692], [2.944127, 3.973445, 15.042692], [2.950384, 3.970029, 18.128344], [-0.136665, 7.689727, 11.957378], [-0.126221, 7.703781, 15.042692], [-0.128621, 7.694412, 18.12067], [-0.140508, 7.691433, -0.008253], [1.322448, 1.877878, 10.440721], [1.324056, 1.873227, 13.507303], [1.321826, 1.865168, 16.579433], [1.321688, 1.878719, 19.662391], [1.492056, 9.804572, 13.511736], [1.49608, 9.812058, 16.579433], [1.493433, 9.814929, 19.640448], [4.276935, 1.055285, 11.985638], [4.277087, 1.045911, 15.042692], [4.279462, 1.053486, 18.11011], [-1.463542, 10.62647, 11.986187], [-1.459182, 10.631315, 15.042692], [-1.457322, 10.63049, 18.112161], [-1.459281, 10.656219, -0.02158], [-0.023499, 4.78604, 10.439097], [-0.009988, 4.786231, 13.512806], [-0.011134, 4.792702, 16.579433], [-0.02927, 4.765107, 19.651536], [2.827453, 6.886224, 13.510084], [2.82904, 6.884524, 16.579433], [2.817559, 6.860075, 19.651077]]}}, "run_times": ["r²SCAN relaxation of a strained layer in the DFT code, 2 runs (20 atoms): 25 to 27 s each on 16 vCPUs (AMD EPYC).", "r²SCAN bands and permittivity of a strained layer in the DFT code, 2 runs (20 atoms): 311 to 363 s each on 16 vCPUs (AMD EPYC).", "r²SCAN, HSE06, dielectric-dependent hybrid and spin–orbit levels of a strained layer in the DFT code, 2 runs (20 atoms): 111 to 132 s each on 16 vCPUs (AMD EPYC).", "r²SCAN relaxation of the superlattice (140 atoms): 506 s on 16 vCPUs (AMD EPYC)."]}